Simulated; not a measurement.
{"formula": "Ag2Nb(S2)(P2S6)", "space_group": "Pnma", "property": "relaxed structure and ground state", "method": {"name": "B3LYP", "program": "dft", "in_general": "The crystal is relaxed with density functional theory in a plane-wave PAW code, using B3LYP, a hybrid functional that was fitted to molecules, with a fifth of exact exchange, with spin. DFT starts from a learned potential's guess (PET-MAD or PET-OMat) where that lies near the starting structure, and from the starting structure too where the guess goes far. A few collinear magnetic orders are tried wherever a moment survives, and the relaxation keeps the starting symmetry unless such an order lowers it. All this is at 0 K, for perfectly ordered crystals, without zero-point energy, spin–orbit coupling, a Hubbard U or long-range dispersion forces. Here r²SCAN relaxes each crystal first and searches its magnetic orders. B3LYP then relaxes it again on a coarser k-mesh, and its energy is corrected to the usual mesh by the change that r²SCAN shows between the two. In HSE06, where we tested it, that leaves an error of about 2 meV per atom in an insulator, and up to 20 in a metal. Where both functionals give a crystal no moments and a gap of over 0.15 eV, and r²SCAN shows that the coarser mesh displaces its structure, that is corrected in the same way."}, "values": {"volume_Å3_per_atom": 23.49, "density_g_per_cm3": 3.41, "formation_energy_eV_per_atom": -0.466, "band_gap_eV": 3.11, "least_direct_gap_eV": 3.15, "magnetic_order": "none"}, "structure": {"cell": {"a": 12.805, "b": 27.212, "c": 7.01}, "sites": [["Ag", "8d", 0.0782, 0.0589, -0.0003], ["Ag", "8d", 0.1608, 0.0385, 0.5307], ["Nb", "8d", 0.1418, 0.6966, 0.9724], ["P", "8d", 0.1134, 0.6079, 0.3162], ["P", "8d", 0.1663, 0.6086, 0.6295], ["S", "4c", 0.0185, 0.25, 0.0493], ["S", "4c", 0.1975, 0.25, 0.4952], ["S", "4c", 0.2871, 0.25, 0.7334], ["S", "4c", 0.4287, 0.25, 0.2127], ["S", "8d", 0.0208, 0.6661, 0.2535], ["S", "8d", 0.036, 0.6226, 0.7866], ["S", "8d", 0.0346, 0.542, 0.2923], ["S", "8d", 0.2478, 0.5431, 0.6677], ["S", "8d", 0.2385, 0.166, 0.1887], ["S", "8d", 0.2438, 0.62, 0.1555]], "relaxed_in": "B3LYP", "starting_structure": "a measured one from the Crystallography Open Database", "before_relaxation": {"space_group": "Pnma", "cell": {"a": 12.219, "b": 26.372, "c": 6.752}, "sites": [["Ag", "8d", 0.0848, 0.0546, 0.0133], ["Ag", "8d", 0.1493, 0.0437, 0.5078], ["Nb", "8d", 0.1325, 0.6956, 0.9667], ["P", "8d", 0.1068, 0.6064, 0.3074], ["P", "8d", 0.1576, 0.6071, 0.6257], ["S", "4c", 0.0351, 0.25, 0.0604], ["S", "4c", 0.2002, 0.25, 0.4996], ["S", "4c", 0.2977, 0.25, 0.7404], ["S", "4c", 0.4388, 0.25, 0.1957], ["S", "8d", 0.005, 0.6645, 0.251], ["S", "8d", 0.0188, 0.6228, 0.7765], ["S", "8d", 0.0309, 0.5375, 0.2804], ["S", "8d", 0.2346, 0.5393, 0.6737], ["S", "8d", 0.2417, 0.1659, 0.1764], ["S", "8d", 0.2434, 0.6213, 0.1479]]}}, "measured": ["The calculation began from the structure of COD 1509676 (Wu and Bensch, Journal of Solid State Chemistry, 2008, doi:10.1016/j.jssc.2008.11.017)."], "notes_on_the_results": {"notes": ["Relaxed Ag₂Nb(S₂)(P₂S₆): space group Pnma, 104 atoms in the primitive cell, 23.49 Å³ per atom, 3.41 g/cm³", "Neighbours: Ag1 has 3 S (1 at 2.55, 1 at 2.56 and 1 at 2.72 Å) [AgS₃, flat, with angles of 105, 109 and 146°]. Ag2 has 5 S (4 at 2.67 to 2.80 and 1 at 3.19 Å) [distorted AgS₅ square pyramid]. Nb has 8 S at 2.50 to 2.77 Å and 1 Nb at 2.91 Å. P1 and P2 have 3 S at 2.02 to 2.08 Å and 1 P at 2.30 Å. S1, S2, S3 and S4 have 1 S at 2.03 Å and 2 Nb at 2.50 to 2.52 Å. S5 and S9 have 1 P at 2.02 to 2.03 Å and 1 Nb at 2.64 to 2.65 Å (P–S–Nb 93 to 94°). S6 and S10 have 1 P at 2.04 Å, 1 Ag at 2.68 to 2.72 Å and 1 Nb at 2.76 to 2.77 Å. S7 has 1 P at 2.07 Å and 3 Ag (1 at 2.55, 1 at 2.79 and 1 at 3.19 Å). S8 has 1 P at 2.08 Å and 3 Ag (1 at 2.56, 1 at 2.67 and 1 at 2.80 Å). The shortest Ag–Ag distance is 3.50 Å.", "DFT ends in this structure both from the starting structure and from a learned potential's guess. Those two relaxations were in r²SCAN, from whose result B3LYP went on.", "Formation energy: −0.466 eV per atom, from fcc Ag (space group Fm-3m), bcc Nb (space group Im-3m), black P (space group Cmce; measured enthalpies usually start from red P or else from white P, which lies higher) and orthorhombic S₈ (space group Fddd).", "Magnetism: no moments.", "r²SCAN had relaxed the crystal to 21.62 Å³ per atom.", "Band gap (B3LYP): 3.11 eV, indirect, from Γ to a point near k = (0, 0, 0.17). At their nearest, the two edges' k-points lie 0.15 Å⁻¹ apart. The least direct gap is 3.15 eV, at a point near k = (0, 0, 0.17). On this structure r²SCAN's gap is 1.96 eV, and its least direct gap is 1.99 eV. Here k is in the reciprocal axes of the conventional cell."]}, "run_times": {"this_calculation": ["The learned potential PET-MAD, first guess at the structure, which DFT may not use (104 atoms): 31 s on 4 vCPUs (AMD EPYC).", "r²SCAN single point, 5 runs (104 atoms): from 13 s (2 k-points) to 1.9 min (6 k-points, spin-polarised) on 16 vCPUs, summing to 5.5 min.", "r²SCAN relaxation, 2 runs (104 atoms, 6 k-points): 75 s (11 steps) and 2.6 min (13 steps) on 16 vCPUs (AMD EPYC).", "B3LYP relaxation (104 atoms, 2 k-points, 7 steps): 4.9 min on 32 vCPUs (AMD EPYC).", "r²SCAN single point with band energies, 2 runs (104 atoms, 6 k-points): 66 s (bands at 20 k-points) and 2.1 min (bands at 25 k-points) on 16 vCPUs.", "B3LYP single point with band energies (104 atoms, 4 k-points, bands at 1 k-point): 2.9 min on 32 vCPUs (AMD EPYC).", "Together these used 7.5 vCPU-hours."]}}